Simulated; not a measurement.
{"fragment": "AlH3(N(CH3)3)", "formula": "AlC3H12N", "covered_by": "iPr-amd*, 2 in the cell, or 1.2 a nm²", "abbreviations": {"iPr-amd": "N,N'-diisopropylacetamidinate, C8H17N2"}, "face": "NiAl(110)", "about": "Part of a network of reactions for the thermal atomic layer deposition of NiAl on itself. The slab was cut from the crystal at rev-vdW-DF2's lattice (a = 2.881 Å), and is 6.2 Å thick, with its lowest 50% of atoms held and Al and Ni outermost. In rev-vdW-DF2 it had the lowest surface energy of 8 endings of 5 low-index faces that aren't polar, each in its smallest cell, at chemical potentials midway between those of the film's equilibria with its two neighbouring solids. In rev-vdW-DF2's tests of this slab with Cl, CO and an adatom, a finer k-mesh than the energies' moved an energy of adsorption by up to 0.02 eV (1.2%), a wider cell (where the site was the same) by 0.01 eV (1.1%), and more held layers by 0.04 eV (2.9%), where the percentages are of those energies' mean size.", "method": "Plane-wave PAW DFT in our DFT code. rev-vdW-DF2 made the structures and vibrations, from starts that learned potentials proposed, and r²SCAN+rVV10, optB88-vdW and RPBE are single points on those structures. optB88-vdW is close kin to rev-vdW-DF2, so their agreement shows little. RPBE has no dispersion, so it binds large fragments too weakly, to the slab and to each other. A star marks what is adsorbed. Energies are electronic, with no zero-point energy unless they say so. PET-MAD ran with D3 dispersion. The slab is Al56Ni56, with its lowest 56 atoms held, in a cell of 1.64 nm² by 27.5 Å, with a dipole correction. Its k-mesh is 2×2 shifted for structures and 3×3 for energies, which are extrapolated from a Gaussian smearing of 0.2 eV. Each energy had a search for lower electronic states. rev-vdW-DF2's also tested for a magnet, and the other methods have spin only where it found one. In a bond or a structure the slab's atoms are marked (s) and the layer's (l), and z is from the slab's highest atom under the layer alone. Atoms count as bonded within 1.22 times the sum of their covalent radii plus 0.1 Å, and hollows of different stacking aren't told apart. Wavenumbers are with the slab held still, so by the reduced mass the stretch of a bond to one of its atoms is too low, by up to about half where that atom is much the lighter. The layer is held still too, so the stretch of a heavy atom's bond to one of its light atoms can be several times too low. The layer's copies are spectators, and whatever the equation names is added to them. Every structure has that same count, which stay whole on the slab but are arranged anew, and its energy is taken against the layer alone, as its own search arranged it, which needn't be the lowest way. What is added can squeeze the spectators into the rest of a small cell, which can cost more than on a wide face at this coverage. Only a metal atom that is added, bare or in a complex, may bond to spectators, and not if one of its ligands is their like. Any other bond to one counts as another species, and so as another step. Whether such a layer would form, or last at a process's temperature, isn't tested here.", "the_layer_alone_in_rev-vdW-DF2": {"copies_by_their_bonds": {"N to 1 Al (×2)": 2}}, "known_errors": ["Against 9 binding energies of H, O and small molecules on Ru, Rh and Ir, derived from measurements, the mean absolute error was 0.33 eV (29% of the mean size) in rev-vdW-DF2, 0.49 (43%) in r²SCAN+rVV10, 0.33 (29%) in optB88-vdW and 0.29 (25%) in RPBE. In rev-vdW-DF2, all of them were too strong. RPBE's error is mostly that of NH₃ and two alkanes, which it binds too weakly or not at all. In rev-vdW-DF2, 7 differences between them of over 0.2 eV (0.61 on average) were 25% off, and 100% had the right sign. So rev-vdW-DF2 missed our pass mark (0.2 eV and 25%, with differences under 50% off and 85% right in sign). Trends between faces are barely tested. No measured case had a halogen, a precursor or a large ligand, or was on Mo or a compound.", "In all 26 whole reactions that were checked against tabulated enthalpies (of metal halides, carbonyls and RuO₄), all four methods put the way from the gaseous precursor to the film too far uphill, by a mean 1.6 to 1.9 eV a molecule (47% to 57% of the mean size). Their spread doesn't show this error, and how it's shared among the steps is unknown.", "That check is of clean faces. Among spectators only two values were checked, water's binding among O on Ru and CO's barrier to burning among O on Rh (with 0.44 of a layer, against the measured 0.5), and the mean absolute error was 0.18 eV (20% of the mean size) in rev-vdW-DF2, 0.33 (37%) in r²SCAN+rVV10, 0.18 (21%) in optB88-vdW and 0.27 (30%) in RPBE. These are too few for a pass.", "A lower arrangement may exist. A fragment that is no step's reactant has seldom had such a start.", "Of 161 random states and tops on covered faces, a search twice as long from another seed found one lower by over 0.1 eV for 29 (18%), by 1.12 eV at most, and only a higher one for 25. It found one for 1 of the 2 that had none.", "In 14 random cases with no spin in the narrower cells, VASP's r²SCAN+rVV10 gave the saddles' heights over their two ends within 0.008 eV of this program's on average (1.0% of their mean size), and 0.04 eV at worst."], "search": "The learned potential PET-MAD relaxed 56 starts, and then 48 changes to the lowest. The starts brought the free molecule down onto the layer or into a hole in it, or took its poses from the clean face, so a lower form may lie behind a barrier. One more lay on top of the layer, with its bonds held until DFT took over. Some were set aside, as one of the slab's atoms left its site (1 start). Another learned potential relaxed the lowest again. DFT relaxed 5 of the proposed structures.", "reaction": "AlH3(N(CH3)3)(g) → AlH3(N(CH3)3)*", "its_energy_eV": {"covered": {"rev-vdW-DF2": -1.63, "r²SCAN+rVV10": -1.93, "optB88-vdW": -1.68, "RPBE": -0.3, "range": "1.63 eV, 118% of their mean size (0.30 eV without RPBE)", "signs": "agree"}, "clean": {"rev-vdW-DF2": -1.94, "r²SCAN+rVV10": -2.34, "optB88-vdW": -1.83, "RPBE": -1.05}}, "rise_from_the_clean_face_eV": {"rev-vdW-DF2": 0.31, "r²SCAN+rVV10": 0.41, "optB88-vdW": 0.15, "RPBE": 0.75, "range": "0.60 eV, 148% of their mean size (0.26 eV without RPBE)", "signs": "agree"}, "entrance": "PET-MAD pressed the molecule through the layer onto the slab and lifted it off in several ways, and DFT relaxed only the highest point of the lowest one or two, with the height of its centre held and springs that keep its bonds from stretching far, which can raise it. A point whose layer then moved by over 0.8 Å is passed over, so the easiest way in may be lower. It lay 6.6 Å from the slab, and at -0.18 eV against the free molecule in rev-vdW-DF2. So no clear barrier over the gas was seen, but the potential may hide one further in. The layer moved by up to 0.5 Å in that relaxation, so a point further in may lie higher.", "in_rev-vdW-DF2": {"bonded": "Al to 2 Al and 2 Ni; H to 1 Ni (×2)", "bonded_on_the_clean_face": "Al to 2 Al and 2 Ni; H to 1 Ni (×2)", "bonds_to_the_slab_Å": {"Al1–Ni(s)": [2.42, 2.44], "Al1–Al(s)": [2.83, 3.13], "H15–Ni(s)": [1.56], "H16–Ni(s)": [1.56]}, "own_bonds_Å": {"Al1–N6": 2.12, "C2–N6": 1.48, "N6–C7": 1.49, "N6–C11": 1.48, "Al1–H15": 1.85, "Al1–H16": 1.85, "Al1–H17": 1.61}, "bader_charge_e": 0.34, "bader_charges_e": {"Al1": 2.09, "C2": 0.27, "N6": -1.11, "C7": 0.29, "C11": 0.28}, "work_function_eV": {"the_layer_alone": 3.48, "with_it": 3.0}, "wavenumbers_cm-1": "69 79 90 124 150 169 236 252 271 310 316 333 350 364 417 426 494 528 684 808 908 914 982 985 1033 1081 1087 1209 1223 1228 1388 1390 1417 1421 1428 1432 1445 1449 1457 1582 1588 1771 2906 2913 2925 2986 3004 3020 3029 3041 3057", "to_the_nearest_spectators_Å": ["H10–H(l) 2.19", "H13–H(l) 2.23"], "structure_Å": "Al1 0.00 0.00 1.75; C2 0.56 -2.68 3.12; H3 -0.45 -2.99 2.82; H4 1.26 -2.94 2.30; H5 0.86 -3.23 4.03; N6 0.59 -1.22 3.38; C7 -0.34 -0.94 4.51; H8 -0.05 -1.54 5.38; H9 -0.29 0.13 4.75; H10 -1.36 -1.18 4.21; C11 1.96 -0.82 3.76; H12 2.29 -1.38 4.65; H13 1.97 0.26 3.98; H14 2.64 -1.03 2.93; H15 -1.34 -1.19 1.32; H16 1.65 0.72 1.37; H17 -0.66 1.12 2.70; Al(s) -1.05 1.59 -0.34; Al(s) 1.40 -1.88 -0.33; Ni(s) 1.37 0.64 -0.17; Ni(s) -1.01 -1.00 -0.20; H(l) -2.74 -2.69 3.42; H(l) 3.28 2.03 3.65"}, "notes": ["Some of the clean face's values are from a cell of another width."], "run_times": ["a search for a fragment's layers with the learned potential PET-MAD (274 atoms): 4,321 s on 16 vCPUs (AMD EPYC).", "anneals by molecular dynamics, and relaxations with a learned potential, and not DFT (166 atoms): 145 s on one shared H100.", "relaxations with a learned potential, and not DFT, 2 runs (166 to 183 atoms): 2 to 3 s each on one shared H100.", "rev-vdW-DF2 relaxation of a slab in our DFT code, 9 runs (166 to 183 atoms): 204 to 1,444 s each on 16 vCPUs (AMD EPYC, Intel Xeon).", "rev-vdW-DF2 single point on a slab in our DFT code, with a search for lower electronic states, 6 runs (166 to 183 atoms): 94 to 938 s each on 16 vCPUs (AMD EPYC, Intel Xeon).", "a search for a fragment's poses with the learned potential PET-MAD (129 atoms): 1,494 s on 16 vCPUs (Intel Xeon).", "a search for a fragment's poses among spectators with the learned potential PET-MAD (183 atoms): 2,214 s on 16 vCPUs (Intel Xeon).", "r²SCAN+rVV10 single point on a slab in our DFT code, with a search for lower electronic states, 4 runs (166 to 183 atoms): 388 to 718 s each on 16 vCPUs (AMD EPYC, Intel Xeon).", "optB88-vdW single point on a slab in our DFT code, with a search for lower electronic states, 4 runs (166 to 183 atoms): 86 to 245 s each on 16 vCPUs (AMD EPYC, Intel Xeon).", "RPBE single point on a slab in our DFT code, with a search for lower electronic states, 4 runs (166 to 183 atoms): 63 to 227 s each on 16 vCPUs (AMD EPYC, Intel Xeon).", "rev-vdW-DF2 force constants of an adsorbate by finite differences in our DFT code, 3 runs (183 atoms): 1,286 to 1,747 s each on 16 vCPUs (AMD EPYC, Intel Xeon).", "rev-vdW-DF2 relaxation with a molecule's height held in our DFT code, with the learned potential PET-MAD choosing the steps, 2 runs (183 atoms): 223 to 468 s each on 16 vCPUs (AMD EPYC, Intel Xeon)."]}